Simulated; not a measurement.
{"formula": "ScInF6", "space_group": "R-3", "property": "lattice thermal conductivity", "of": {"temperature_K": 300}, "method": {"name": "the phonons' Boltzmann equation with three-phonon, four-phonon and isotope scattering, and wave-like tunnelling between branches, on forces from r²SCAN", "program": "The DFT code, phono3py 4.13 and FourPhonon 1.3, with our own scripts for the force constants", "known_error": "In our test of r²SCAN near 300 K on 7 crystals with such strongly damped phonons, it was typically a factor of 1.4 from the measured value, and mostly too low."}, "notes": ["The crystal is taken as perfectly ordered, and any mixing of its elements on one kind of site, as in a solid solution, would usually lower the conductivity, and greatly if their masses differ widely.", "The conductivity is a mean over directions, for the perfect lattice as it is at 0 K, whether or not that survives to this temperature.", "The force constants were fitted to the forces in 170 randomly displaced supercells, with Born charges found by perturbation theory with r²SCAN.", "The strongest bonds set the cubic forces' share, which says little of a loosely held atom.", "The carriers' medians are weighted by the heat that each mode carries, and that of the free path needn't be the product of the other two. These medians follow whichever modes still carry the heat, so more scattering can raise them.", "Branches are counted from the lowest at each wavevector.", "The phonons' mesh has 1,089 wavevectors, and a listed mode's share of the heat is that of all its equivalent wavevectors together. The modes nearest Γ also stand for the longer waves that the mesh misses, so their shares, and those of the lowest frequencies, depend on the mesh. The four-phonon rates are sampled at random, so the lifetime and share of a mode that is scattered mostly that way can be far off.", "Tunnelling between branches is in the conductivity, and is left out of the shares of the heat and of the medians.", "Wavevectors q are in the reciprocal axes of the conventional cell.", "The remaining notes are on the crystal's structure and ground state.", "The gap of a halide in r²SCAN is typically 25 to 35% too narrow, by our tests."], "caution": "Some of these results are doubtful; see the notes after them.", "structure": {"cell": {"a": 5.452, "c": 14.249}, "sites": [["Sc", "3a", 0, 0, 0], ["In", "3b", 0, 0, 0.5], ["F", "18f", 0.0052, 0.4027, 0.7487]], "relaxed_in": "r²SCAN", "starting_structure": "a calculated one, made by putting other elements into a structure from the Materials Project or the Crystallography Open Database and relaxing it with the learned potential PET-OMat"}, "values": {"conductivity_W_per_m_K": 3.2, "conductivity_by_axis_W_per_m_K": {"a": 2.8, "b": 2.8, "c": 4.0}, "isotopically_pure_conductivity_W_per_m_K": 3.2, "conductivity_in_100_nm_grains_W_per_m_K": 2.8, "conductivity_by_axis_within_one_100_nm_grain_W_per_m_K": {"a": 2.5, "b": 2.5, "c": 3.3}, "frequency_below_which_heat_is_carried_in_100_nm_grains_cm-1": {"50%": 66, "90%": 258}, "percent_of_heat_by_the_lowest_three_branches_in_100_nm_grains": 74, "lattice_thermal_diffusivity_mm2_per_s": 1.4, "isochoric_heat_capacity_MJ_per_m3_K": 2.29, "heat_carriers": {"median_free_path_nm": 9.2, "median_speed_km_per_s": 2.6, "median_lifetime_ps": 3.3, "percent_of_heat_capacity_that_carries_half_the_heat": 3.2}, "frequency_below_which_heat_is_carried_cm-1": {"50%": 60, "90%": 234}, "percent_of_heat_by_frequency_cm-1": {"0 to 50": 37, "50 to 100": 40, "100 to 150": 7, "150 to 200": 4, "200 to 250": 3, "250 to 300": 1, "300 to 350": 4, "over 350": 4}, "percent_of_heat_by_branch": {"1": 33, "2": 28, "3": 16, "4": 2, "5": 1, "6": 1, "7 to 24": 18}, "modes_that_carry_the_most_heat": [{"branch": 2, "at": "q = (1/11, 0, 0)", "equivalent_wavevectors": 6, "frequency_cm-1": 18, "speed_km_per_s": 3.3, "lifetime_ps": 29, "percent_of_heat": 3.5}, {"branch": 2, "at": "q = (0, 1/11, 1/3)", "equivalent_wavevectors": 6, "frequency_cm-1": 24, "speed_km_per_s": 3.2, "lifetime_ps": 23, "percent_of_heat": 2.6}, {"branch": 3, "at": "q = (1/11, 0, 0)", "equivalent_wavevectors": 6, "frequency_cm-1": 24, "speed_km_per_s": 4.3, "lifetime_ps": 11, "percent_of_heat": 2.2}, {"branch": 1, "at": "q = (1/11, 0, 0)", "equivalent_wavevectors": 6, "frequency_cm-1": 14, "speed_km_per_s": 3.0, "lifetime_ps": 21, "percent_of_heat": 2.0}, {"branch": 3, "at": "q = (0, 0, 1/3)", "equivalent_wavevectors": 2, "frequency_cm-1": 32, "speed_km_per_s": 4.0, "lifetime_ps": 19, "percent_of_heat": 1.5}, {"branch": 1, "at": "q = (0, 1/11, 1/3)", "equivalent_wavevectors": 6, "frequency_cm-1": 20, "speed_km_per_s": 2.3, "lifetime_ps": 22, "percent_of_heat": 1.4}, {"branch": 2, "at": "q = (2/11, −1/11, 1/3)", "equivalent_wavevectors": 6, "frequency_cm-1": 35, "speed_km_per_s": 3.7, "lifetime_ps": 8.4, "percent_of_heat": 1.0}, {"branch": 2, "at": "q = (1/11, 1/11, 1/3)", "equivalent_wavevectors": 6, "frequency_cm-1": 33, "speed_km_per_s": 3.4, "lifetime_ps": 8.5, "percent_of_heat": 0.9}], "heat_capacity_weighted_anharmonic_linewidth_percent_of_frequency": 4.1, "cubic_forces_at_classical_thermal_displacements_percent_of_harmonic": 21, "four_phonon_percent_of_heat_carrying_phonons_scattering": 18, "tunnelling_percent_of_conductivity": 12}, "ground_state": {"method": "r²SCAN", "program": "dft", "energy_above_hull_meV_per_atom": 1, "magnetic_order": "none"}, "notes_on_the_results": {"notes": ["The conductivity would be 21% higher without four-phonon scattering, and 2% lower in the relaxation-time approximation.", "Our own correction for the longest sound waves, which phono3py's mesh samples poorly, gives 6% of the conductivity.", "The grains' walls are taken to scatter every phonon. The conductivity in grains includes 0.39 W/(m K) of tunnelling, which was calculated again with the walls' scattering added to the modes' widths. The values by axis within one grain include tunnelling.", "Tunnelling isn't calculated again for the mean values without four-phonon scattering and with one isotope of each element, but is held at 0.39 W/(m K).", "By the fitted force constants, the lowest optical mode at Γ is 92 cm⁻¹, with 100% of its kinetic energy on F; and the lowest mode of the waves that double the cell, at q = (0, 1/2, 1), is 49 cm⁻¹, with 49% of its kinetic energy on In, 33% on F and 17% on Sc. A mode can be low because its atoms are heavy, so these shares needn't show which atom is held most loosely.", "At 300 K its phonons are strongly damped. Heat then also shifts their frequencies, which is left out, and can change the value by a third or more.", "A separate calculation of its harmonic spectrum, by frozen waves, found no imaginary mode at its own wavevectors."]}, "run_times": {"this_property": ["Drawing of randomly displaced supercells: 1 s on 4 vCPUs (AMD EPYC).", "r²SCAN single point, 172 runs: from 7 s (24 atoms, 12 k-points) to 24 s (40 atoms, 9 k-points) on 4 vCPUs (AMD EPYC), summing to 39 min.", "r²SCAN single point, 2 runs (40 atoms, 12 k-points): 8 to 9 s each on 16 vCPUs (AMD EPYC).", "r²SCAN DFPT permittivity and Born charges with their ground state (8 atoms, 98 k-points, further k-points of its own for the field's response): 4 s on 16 vCPUs (AMD EPYC).", "phono3py and FourPhonon, phonon Boltzmann transport with three-phonon scattering and randomly sampled four-phonon processes, after a fit of force constants to given forces (8 atoms, 1,089 three-phonon q-points): 2.5 min on 16 vCPUs (Intel Xeon).", "Together these used 3.4 vCPU-hours."]}}